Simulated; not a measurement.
{"material": "Au₃In on ZnO(000-1)", "family": "contacts to zinc oxide and gallium oxide", "design": {"semiconductor": "ZnO", "face": "(000-1)", "contact": "Au3In"}, "name": "Au₃In on ZnO(000-1)", "semiconductor": "ZnO", "semiconductor_face": "(000-1)", "contact": "Au3In", "contact_structure": "relaxed from COD 1510500", "contact_space_group": "Pmmn", "spin": "none, so any magnetic order is left out", "terminating_element": null, "segregated_element": null, "method": "Periodic cells of alternating semiconductor and contact, each with two interfaces and its own orientation of the contact, which takes the strain. The learned potential PET-MAD chose each cell's endings and arrangement. Our DFT code then relaxed all but the semiconductor's middle in r²SCAN (PAW, 480 eV). A barrier joins r²SCAN's Fermi level to the bulk's HSE06 band edges through the electrostatic potential in that middle, with spin–orbit coupling in the valence edge. It is the named face's, and the interface energy is the mean of that face's and the opposite one's. The interface energy is against the bulk semiconductor and the strained contact, whose strain energy is the learned potential's, at the chemical potentials given, which are in the middle of any range that is left free, and against the pure element for any added atoms. That with no reservoir has each cell at the potentials that favour it least, of those that the two crystals allow. A relaxation has settled once its forces are under 0.12 eV/Å and the next step promises under 0.03 eV, or once they are under 0.35 eV/Å and two steps have gained under 0.03 eV.", "check_against_measurements": {"summary": "This method failed its comparison with measurements on such contacts. Against published electron barriers of 28 contacts on ZnO and β-Ga₂O₃, it was 0.57 eV off (root mean square), and 0.28 eV too low on average. The difference between two contacts was 0.75 eV off, which is worse than the 0.25 eV of predicting none, as it makes barriers vary with the metal far more than measured ones do. Compounds and interface energies are unchecked. That comparison came before the search was made to favour stoichiometric faces, and a rerun of most of its cases was still worse than predicting none. The calculated gaps of ZnO and β-Ga₂O₃ are only 2.50 and 4.19 eV, against a measured 3.35 (as quoted in Allen's thesis, University of Canterbury, 2008) and 4.88 (as quoted by Mock et al., Physical Review B 96, 245205, 2017), so hole barriers are probably too low. So these values are this method's, and aren't known to be a real contact's.", "properties": {}}, "notes": ["on this polar face the barrier is rough, as the potential's slope in the semiconductor's middle is followed in a straight line to the face", "every interface is clean and at 0 K; the search lets the outer 3 to 4 Å of each crystal mix, which for a reactive metal can take up most or all of the contact, as that may be only 11 Å thick", "the search is short and can miss the lowest arrangement, and the barriers have no image lowering or band bending", "the k-mesh is shifted to leave out the zone's centre, so states at a band's very edge aren't sampled; a negative barrier means that the Fermi level lies in the band, and its size is rough", "VASP supplied the band edges' small steps from the k-mesh to the true extrema, and the spin–orbit shift", "in choosing the cells, any more or less O than a stoichiometric face has was priced at whichever end of the semiconductor's range of chemical potentials favours it least", "the search could add or remove outer atoms, so the element that meets the contact needn't be the one that usually ends this face"], "electron_barrier_eV": 0.7, "hole_barrier_eV": 1.8, "hse06_band_gap_eV": 2.5, "interface_energy_J_per_m2": 0.52, "interface_energy_with_no_reservoir_J_per_m2": 0.59, "values_are": "means over the cells", "cells_without_a_result": 0, "barrier_standard_error_eV": 0.19, "barrier_standard_error_is": "from the 0.27 eV by which such a contact's cells usually scatter", "chemical_potentials_against_the_elements_eV": {"Zn": -1.64, "O": -1.64, "Au": -0.1, "In": -0.29}, "cells": [{"contact_face": "(001)", "contact_strains_percent": [2.7, -7.0], "area_angstrom2": 54.5, "formula": "Au32In13O54Zn54", "electron_barrier_eV": 0.54, "hole_barrier_eV": 1.96, "interface_energy_J_per_m2": 0.67, "rough_electron_barrier_at_the_opposite_face_eV": -0.08, "k_mesh": [6, 4, 1], "largest_force_eV_per_angstrom": 0.08, "relaxation_settled": true, "thickest_mixed_layer_angstrom": 0.0, "contact_atoms": 45, "contact_atoms_over_3.6_angstrom_from_the_semiconductors": 30, "structure_from_the_learned_potential": {"lattice_angstrom": [[4.858, 2.805, 0.0], [-4.858, 8.415, 0.0], [3.298, -1.882, 39.852]], "species": ["Au", "Au", "In", "In", "In", "In", "Au", "Au", "Au", "Au", "Au", "Au", "Zn", "Zn", "Zn", "Zn", "Zn", "O", "Zn", "O", "O", "O", "O", "O", "Zn", "Zn", "Zn", "Zn", "Zn", "Zn", "O", "O", "O", "O", "O", "O", "Zn", "Zn", "Zn", "Zn", "Zn", "Zn", "O", "O", "O", "O", "O", "O", "Zn", "Zn", "Zn", "Zn", "Zn", "Zn", "O", "O", "O", "O", "O", "O", "Zn", "Zn", "Zn", "Zn", "Zn", "Zn", "O", "O", "O", "O", "O", "O", "Zn", "Zn", "Zn", "Zn", "Zn", "Zn", "O", "O", "O", "O", "O", "O", "Zn", "Zn", "Zn", "Zn", "Zn", "Zn", "O", "O", "O", "O", "O", "O", "Zn", "Zn", "Zn", "Zn", "Zn", "Zn", "O", "O", "O", "O", "O", "O", "Zn", "Zn", "Zn", "Zn", "Zn", "Zn", "O", "O", "O", "O", "O", "O", "In", "In", "In", "In", "Au", "Au", "Au", "Au", "In", "Au", "Au", "Au", "Au", "Au", "Au", "Au", "Au", "Au", "Au", "In", "In", "In", "In", "Au", "Au", "Au", "Au", "Au", "Au", "Au", "Au", "Au", "Au"], "cartesian_positions_angstrom": [[1.164, 3.504, -15.857], [-1.26, 7.7, -15.856], [3.592, 4.912, -15.755], [1.174, 9.099, -15.753], [-2.501, 9.792, -13.902], [-0.012, 5.616, -13.889], [-0.114, 11.167, -13.357], [-2.366, 4.258, -13.11], [-0.03, 8.344, -13.109], [2.342, 4.237, -13.109], [-0.004, 2.742, -13.109], [-2.496, 7.061, -13.11], [1.605, 8.423, -10.842], [3.229, 5.608, -10.842], [1.609, 2.848, -10.828], [-1.595, 8.399, -10.828], [-4.85, 8.429, -10.737], [-3.204, 9.38, -10.188], [-0.005, 5.617, -10.452], [3.237, 3.748, -10.111], [-0.003, 9.36, -10.11], [1.632, 6.563, -10.096], [-0.019, 3.728, -10.085], [-1.647, 6.55, -10.084], [1.632, 0.949, -8.171], [3.24, 3.744, -8.122], [-0.002, 9.358, -8.121], [1.641, 6.564, -8.086], [-0.001, 3.716, -8.078], [-1.647, 6.566, -8.076], [-0.003, 5.615, -7.545], [-4.84, 8.432, -7.54], [-1.624, 8.436, -7.517], [1.63, 2.801, -7.517], [3.235, 5.604, -7.494], [1.607, 8.424, -7.494], [-3.245, 5.616, -5.502], [-1.623, 8.426, -5.522], [-1.62, 2.802, -5.502], [-0.001, 5.612, -5.532], [0.005, 0.006, -5.543], [1.624, 2.802, -5.522], [-0.005, 9.362, -4.916], [1.616, 0.937, -4.914], [1.616, 6.547, -4.916], [-1.617, 6.552, -4.92], [3.243, 3.736, -4.916], [0.004, 3.744, -4.92], [0.0, 9.35, -2.929], [1.619, 0.935, -2.929], [1.619, 6.545, -2.929], [-1.619, 6.545, -2.929], [3.239, 3.74, -2.929], [0.0, 3.74, -2.929], [-3.239, 5.61, -2.296], [-1.619, 8.415, -2.296], [-1.619, 2.805, -2.296], [0.0, 5.61, -2.296], [0.0, 0.0, -2.296], [1.619, 2.805, -2.296], [-3.239, 5.61, -0.316], [-1.619, 8.415, -0.316], [-1.619, 2.805, -0.316], [0.0, 5.61, -0.316], [0.0, 0.0, -0.316], [1.619, 2.805, -0.316], [0.0, 9.35, 0.316], [1.619, 0.935, 0.316], [1.619, 6.545, 0.316], [-1.619, 6.545, 0.316], [3.239, 3.74, 0.316], [0.0, 3.74, 0.316], [0.0, 9.35, 2.296], [1.619, 0.935, 2.296], [1.619, 6.545, 2.296], [-1.619, 6.545, 2.296], [3.239, 3.74, 2.296], [0.0, 3.74, 2.296], [-3.239, 5.61, 2.929], [-1.619, 8.415, 2.929], [-1.619, 2.805, 2.929], [0.0, 5.61, 2.929], [0.0, 0.0, 2.929], [1.619, 2.805, 2.929], [-3.244, 5.603, 4.896], [-1.628, 8.43, 4.902], [-1.618, 2.777, 4.899], [0.012, 5.589, 4.902], [-0.02, 0.01, 4.899], [1.631, 2.808, 4.898], [0.001, 9.362, 5.526], [1.598, 0.944, 5.544], [1.633, 6.535, 5.526], [-1.611, 6.547, 5.475], [3.229, 3.731, 5.618], [-0.001, 3.712, 5.544], [-1.581, 6.56, 7.43], [-0.013, 3.656, 7.505], [1.546, 0.955, 7.504], [1.668, 6.537, 7.494], [0.023, 9.385, 7.493], [3.212, 3.718, 7.608], [-1.642, 8.449, 8.006], [0.024, 5.564, 8.007], [-3.199, 5.626, 8.047], [4.848, 2.8, 8.26], [3.234, 5.594, 8.261], [1.593, 2.783, 8.285], [-1.707, 8.499, 9.928], [0.038, 5.476, 9.929], [-3.093, 5.683, 10.004], [1.567, 2.764, 10.271], [-0.018, 11.132, 10.26], [3.162, 5.622, 10.262], [-1.463, 6.627, 10.532], [0.013, 9.183, 10.641], [1.49, 6.625, 10.642], [3.221, 3.72, 10.879], [-3.235, 9.289, 10.912], [-0.042, 3.759, 10.912], [-0.049, 7.443, 12.133], [-2.894, 8.88, 13.101], [-0.226, 4.26, 13.102], [3.267, 3.747, 13.107], [-2.352, 6.114, 13.323], [-0.236, 9.873, 13.592], [1.965, 6.069, 13.596], [0.668, 2.247, 14.789], [0.81, 7.937, 15.458], [0.844, 5.023, 16.009], [-1.684, 9.42, 16.012], [-4.07, 8.022, 16.073], [-1.556, 3.652, 16.083], [-0.408, 7.218, 17.889], [2.04, 3.029, 17.655], [-2.791, 5.843, 17.885], [-0.381, 1.625, 17.696], [2.056, 5.789, 18.675], [-0.413, 10.069, 18.671], [-0.368, 4.401, 18.662], [-2.827, 8.663, 18.659], [0.826, 7.928, 20.54], [3.25, 3.717, 20.4], [-1.604, 6.524, 20.612], [0.82, 2.314, 20.59], [0.841, 5.103, 21.352], [-1.611, 9.348, 21.349], [-1.598, 3.706, 21.354], [-4.041, 7.937, 21.351], [-0.396, 7.224, 23.298], [2.031, 3.016, 23.314], [-2.804, 5.833, 23.337], [-0.385, 1.62, 23.307]]}, "structure_relaxed_in_r2scan": {"lattice_angstrom": [[4.858, 2.805, 0.0], [-4.858, 8.415, 0.0], [3.317, -1.892, 39.813]], "species": ["Au", "Au", "In", "In", "In", "In", "Au", "Au", "Au", "Au", "Au", "Au", "Zn", "Zn", "Zn", "Zn", "Zn", "O", "Zn", "O", "O", "O", "O", "O", "Zn", "Zn", "Zn", "Zn", "Zn", "Zn", "O", "O", "O", "O", "O", "O", "Zn", "Zn", "Zn", "Zn", "Zn", "Zn", "O", "O", "O", "O", "O", "O", "Zn", "Zn", "Zn", "Zn", "Zn", "Zn", "O", "O", "O", "O", "O", "O", "Zn", "Zn", "Zn", "Zn", "Zn", "Zn", "O", "O", "O", "O", "O", "O", "Zn", "Zn", "Zn", "Zn", "Zn", "Zn", "O", "O", "O", "O", "O", "O", "Zn", "Zn", "Zn", "Zn", "Zn", "Zn", "O", "O", "O", "O", "O", "O", "Zn", "Zn", "Zn", "Zn", "Zn", "Zn", "O", "O", "O", "O", "O", "O", "Zn", "Zn", "Zn", "Zn", "Zn", "Zn", "O", "O", "O", "O", "O", "O", "In", "In", "In", "In", "Au", "Au", "Au", "Au", "In", "Au", "Au", "Au", "Au", "Au", "Au", "Au", "Au", "Au", "Au", "In", "In", "In", "In", "Au", "Au", "Au", "Au", "Au", "Au", "Au", "Au", "Au", "Au"], "cartesian_positions_angstrom": [[1.178, 3.467, -16.017], [-1.274, 7.711, -16.006], [3.614, 4.856, -15.84], [1.147, 9.127, -15.835], [-2.513, 9.777, -13.875], [-0.016, 5.609, -13.571], [-0.128, 11.154, -13.441], [-2.381, 4.242, -13.044], [-0.062, 8.356, -13.106], [2.339, 4.195, -13.108], [-0.006, 2.709, -13.114], [-2.522, 7.067, -13.111], [1.613, 8.408, -10.867], [3.227, 5.612, -10.868], [1.604, 2.855, -10.849], [-1.586, 8.381, -10.847], [-4.848, 8.422, -10.816], [-3.204, 9.373, -10.224], [-0.004, 5.61, -10.478], [3.248, 3.74, -10.134], [0.002, 9.362, -10.132], [1.632, 6.555, -10.064], [-0.019, 3.719, -10.071], [-1.649, 6.542, -10.07], [1.632, 0.945, -8.222], [3.243, 3.74, -8.163], [0.0, 9.356, -8.161], [1.642, 6.56, -8.092], [-0.002, 3.709, -8.093], [-1.649, 6.562, -8.092], [-0.007, 5.608, -7.52], [-4.836, 8.43, -7.544], [-1.626, 8.439, -7.518], [1.636, 2.791, -7.519], [3.236, 5.592, -7.481], [1.601, 8.424, -7.48], [-3.245, 5.618, -5.508], [-1.622, 8.429, -5.54], [-1.616, 2.797, -5.508], [0.0, 5.611, -5.535], [0.009, 0.006, -5.563], [1.629, 2.798, -5.54], [-0.006, 9.363, -4.907], [1.617, 0.935, -4.905], [1.619, 6.546, -4.905], [-1.614, 6.554, -4.91], [3.246, 3.73, -4.907], [0.01, 3.741, -4.91], [0.0, 9.35, -2.929], [1.619, 0.935, -2.929], [1.619, 6.545, -2.929], [-1.619, 6.545, -2.929], [3.239, 3.74, -2.929], [0.0, 3.74, -2.929], [-3.239, 5.61, -2.296], [-1.619, 8.415, -2.296], [-1.619, 2.805, -2.296], [0.0, 5.61, -2.296], [0.0, 0.0, -2.296], [1.619, 2.805, -2.296], [-3.239, 5.61, -0.316], [-1.619, 8.415, -0.316], [-1.619, 2.805, -0.316], [0.0, 5.61, -0.316], [0.0, 0.0, -0.316], [1.619, 2.805, -0.316], [0.0, 9.35, 0.316], [1.619, 0.935, 0.316], [1.619, 6.545, 0.316], [-1.619, 6.545, 0.316], [3.239, 3.74, 0.316], [0.0, 3.74, 0.316], [0.0, 9.35, 2.296], [1.619, 0.935, 2.296], [1.619, 6.545, 2.296], [-1.619, 6.545, 2.296], [3.239, 3.74, 2.296], [0.0, 3.74, 2.296], [-3.239, 5.61, 2.929], [-1.619, 8.415, 2.929], [-1.619, 2.805, 2.929], [0.0, 5.61, 2.929], [0.0, 0.0, 2.929], [1.619, 2.805, 2.929], [-3.242, 5.605, 4.912], [-1.626, 8.436, 4.917], [-1.614, 2.78, 4.911], [0.018, 5.589, 4.917], [-0.016, 0.013, 4.911], [1.635, 2.811, 4.908], [0.004, 9.368, 5.52], [1.597, 0.949, 5.539], [1.639, 6.534, 5.52], [-1.605, 6.55, 5.458], [3.232, 3.733, 5.612], [0.004, 3.709, 5.539], [-1.572, 6.566, 7.428], [-0.006, 3.65, 7.517], [1.543, 0.967, 7.517], [1.675, 6.535, 7.509], [0.024, 9.394, 7.509], [3.212, 3.719, 7.621], [-1.645, 8.454, 7.978], [0.026, 5.559, 7.978], [-3.194, 5.63, 8.01], [4.848, 2.811, 8.256], [3.243, 5.59, 8.256], [1.6, 2.788, 8.296], [-1.706, 8.507, 9.912], [0.042, 5.477, 9.912], [-3.077, 5.697, 9.982], [1.573, 2.771, 10.317], [-0.033, 11.143, 10.288], [3.162, 5.609, 10.289], [-1.45, 6.635, 10.487], [0.023, 9.195, 10.569], [1.503, 6.631, 10.57], [3.218, 3.721, 10.932], [-3.231, 9.282, 10.896], [-0.048, 3.769, 10.897], [-0.014, 7.464, 12.097], [-2.873, 8.818, 13.081], [-0.272, 4.311, 13.082], [3.23, 3.725, 13.209], [-2.394, 6.09, 13.256], [-0.257, 9.84, 13.589], [1.924, 6.063, 13.59], [0.676, 2.252, 14.58], [0.804, 7.93, 15.469], [0.837, 5.08, 15.992], [-1.641, 9.379, 15.993], [-4.027, 8.013, 16.007], [-1.541, 3.698, 16.012], [-0.419, 7.214, 17.872], [2.015, 3.014, 17.491], [-2.789, 5.848, 17.853], [-0.41, 1.614, 17.511], [2.109, 5.691, 18.53], [-0.475, 10.171, 18.526], [-0.331, 4.316, 18.602], [-2.884, 8.742, 18.597], [0.82, 7.932, 20.459], [3.249, 3.724, 20.585], [-1.611, 6.526, 20.558], [0.822, 2.322, 21.016], [0.823, 5.129, 21.18], [-1.605, 9.332, 21.175], [-1.613, 3.722, 21.172], [-4.04, 7.927, 21.165], [-0.376, 7.204, 23.259], [2.05, 2.993, 23.736], [-2.796, 5.806, 23.286], [-0.37, 1.597, 23.717]]}}, {"contact_face": "(100)", "contact_strains_percent": [-5.8, -7.0], "area_angstrom2": 54.5, "formula": "Au42In15O54Zn54", "electron_barrier_eV": 0.87, "hole_barrier_eV": 1.63, "interface_energy_J_per_m2": 0.37, "rough_electron_barrier_at_the_opposite_face_eV": -0.09, "k_mesh": [6, 4, 1], "largest_force_eV_per_angstrom": 0.079, "relaxation_settled": true, "thickest_mixed_layer_angstrom": 0.0, "contact_atoms": 57, "contact_atoms_over_3.6_angstrom_from_the_semiconductors": 44, "structure_from_the_learned_potential": {"lattice_angstrom": [[4.858, 2.805, 0.0], [-4.858, 8.415, 0.0], [-1.087, -1.121, 44.366]], "species": ["Au", "Au", "Au", "Au", "Au", "Au", "In", "In", "In", "In", "Au", "Au", "Au", "Au", "Au", "Au", "Zn", "Zn", "Zn", "Zn", "Zn", "O", "O", "O", "Zn", "O", "O", "O", "Zn", "Zn", "Zn", "Zn", "Zn", "Zn", "O", "O", "O", "O", "O", "O", "Zn", "Zn", "Zn", "Zn", "Zn", "Zn", "O", "O", "O", "O", "O", "O", "Zn", "Zn", "Zn", "Zn", "Zn", "Zn", "O", "O", "O", "O", "O", "O", "Zn", "Zn", "Zn", "Zn", "Zn", "Zn", "O", "O", "O", "O", "O", "O", "Zn", "Zn", "Zn", "Zn", "Zn", "Zn", "O", "O", "O", "O", "O", "O", "Zn", "Zn", "Zn", "Zn", "Zn", "Zn", "O", "O", "O", "O", "O", "O", "Zn", "Zn", "Zn", "Zn", "Zn", "Zn", "O", "O", "O", "O", "O", "O", "Zn", "Zn", "Zn", "Zn", "Zn", "Zn", "O", "O", "O", "O", "O", "O", "In", "In", "In", "Au", "Au", "Au", "Au", "Au", "Au", "Au", "Au", "Au", "Au", "In", "Au", "Au", "In", "In", "In", "Au", "Au", "Au", "Au", "Au", "Au", "In", "In", "Au", "Au", "Au", "Au", "Au", "Au", "In", "In", "Au", "Au", "Au", "Au", "Au", "Au"], "cartesian_positions_angstrom": [[-2.373, 6.896, -16.291], [0.06, 2.68, -16.269], [0.066, 8.301, -16.242], [0.052, 5.498, -16.367], [2.489, 4.083, -16.265], [-2.376, 9.705, -16.323], [-4.797, 8.289, -15.727], [-2.357, 4.06, -15.813], [-0.885, 7.0, -13.811], [1.593, 2.83, -13.79], [1.508, 8.392, -13.342], [-0.899, 9.846, -13.109], [-3.251, 8.374, -13.104], [1.575, 5.57, -13.114], [-0.878, 4.26, -13.122], [-0.777, 1.451, -13.106], [3.231, 5.611, -10.845], [4.844, 2.812, -10.824], [-1.629, 8.456, -10.828], [0.026, 5.596, -10.818], [-3.228, 5.626, -10.737], [-1.581, 6.576, -10.183], [-0.004, 9.363, -10.113], [1.626, 6.552, -10.116], [1.612, 2.81, -10.434], [3.248, 3.758, -10.08], [-3.255, 9.334, -10.08], [-0.03, 3.748, -10.083], [-1.605, 6.559, -8.167], [0.001, 9.354, -8.121], [1.621, 6.553, -8.124], [3.26, 3.759, -8.072], [-3.239, 9.323, -8.069], [-0.029, 3.762, -8.072], [1.614, 2.809, -7.542], [-3.221, 5.626, -7.544], [-0.001, 5.633, -7.521], [-1.607, 8.41, -7.517], [3.227, 5.621, -7.493], [-0.003, 11.213, -7.493], [-3.234, 5.616, -5.544], [-1.614, 8.411, -5.52], [-1.625, 2.812, -5.498], [-0.002, 5.621, -5.522], [0.0, -0.004, -5.499], [1.617, 2.807, -5.531], [0.005, 9.345, -4.917], [1.624, 0.94, -4.921], [1.615, 6.557, -4.917], [-1.622, 6.546, -4.916], [3.235, 3.741, -4.918], [0.004, 3.747, -4.921], [0.0, 9.35, -2.929], [1.619, 0.935, -2.929], [1.619, 6.545, -2.929], [-1.619, 6.545, -2.929], [3.239, 3.74, -2.929], [0.0, 3.74, -2.929], [-3.239, 5.61, -2.296], [-1.619, 8.415, -2.296], [-1.619, 2.805, -2.296], [0.0, 5.61, -2.296], [0.0, 0.0, -2.296], [1.619, 2.805, -2.296], [-3.239, 5.61, -0.316], [-1.619, 8.415, -0.316], [-1.619, 2.805, -0.316], [0.0, 5.61, -0.316], [0.0, 0.0, -0.316], [1.619, 2.805, -0.316], [0.0, 9.35, 0.316], [1.619, 0.935, 0.316], [1.619, 6.545, 0.316], [-1.619, 6.545, 0.316], [3.239, 3.74, 0.316], [0.0, 3.74, 0.316], [0.0, 9.35, 2.296], [1.619, 0.935, 2.296], [1.619, 6.545, 2.296], [-1.619, 6.545, 2.296], [3.239, 3.74, 2.296], [0.0, 3.74, 2.296], [-3.239, 5.61, 2.929], [-1.619, 8.415, 2.929], [-1.619, 2.805, 2.929], [0.0, 5.61, 2.929], [0.0, 0.0, 2.929], [1.619, 2.805, 2.929], [-3.26, 5.622, 4.911], [-1.608, 8.414, 4.909], [-1.626, 2.8, 4.897], [-0.013, 5.63, 4.901], [-0.0, -0.035, 4.91], [1.631, 2.784, 4.902], [-0.012, 9.336, 5.619], [1.617, 0.912, 5.533], [1.618, 6.552, 5.523], [-1.638, 6.548, 5.552], [3.248, 3.734, 5.516], [0.008, 3.746, 5.468], [0.045, 3.771, 7.416], [-3.251, 9.272, 7.501], [1.638, 6.573, 7.493], [3.285, 3.741, 7.486], [-1.687, 6.559, 7.528], [-0.042, 9.309, 7.636], [1.637, 2.776, 8.017], [-1.567, 2.834, 8.05], [-0.013, 5.635, 8.06], [4.846, 2.795, 8.202], [1.613, 8.39, 8.233], [-1.677, 8.382, 8.28], [1.672, 2.694, 9.932], [-1.398, 2.93, 9.98], [-0.045, 5.69, 9.985], [-0.076, 11.144, 10.213], [1.534, 8.347, 10.251], [-1.687, 8.394, 10.317], [-0.051, 9.305, 10.714], [3.169, 3.845, 10.61], [1.695, 6.393, 10.689], [0.202, 3.831, 10.696], [1.498, 0.983, 10.889], [-1.629, 6.445, 10.892], [1.788, 4.686, 12.051], [0.96, 1.404, 12.977], [-1.553, 6.101, 13.023], [1.167, 7.375, 13.909], [3.079, 2.95, 13.946], [-1.342, 2.873, 13.963], [-4.01, 7.292, 13.991], [-1.455, 8.602, 14.09], [0.536, 4.771, 14.392], [-0.08, 0.233, 16.43], [-0.074, 3.03, 16.574], [2.36, 1.635, 16.516], [-2.514, 4.429, 16.599], [-0.086, 8.694, 17.254], [-2.487, 7.231, 16.553], [-0.079, 5.869, 16.89], [2.368, 4.42, 17.228], [0.63, 1.479, 19.011], [-1.864, 5.695, 19.197], [3.04, 2.917, 19.828], [0.568, 7.093, 19.844], [0.6, 4.287, 19.703], [-1.843, 8.542, 19.738], [-1.826, 2.91, 19.766], [-4.262, 7.129, 19.781], [1.371, 5.777, 22.987], [-1.059, 9.982, 23.02], [-1.072, 1.582, 22.388], [-3.502, 5.784, 22.389], [1.37, 2.987, 22.357], [-1.066, 7.201, 22.38], [-1.061, 4.403, 22.195], [-3.503, 8.605, 22.224], [0.624, 1.481, 24.834], [-1.814, 5.691, 24.831], [3.06, 2.87, 25.609], [0.626, 7.071, 25.603], [0.62, 4.272, 25.469], [-1.809, 8.48, 25.512], [-1.795, 2.877, 25.471], [-4.224, 7.087, 25.504]]}, "structure_relaxed_in_r2scan": {"lattice_angstrom": [[4.858, 2.805, 0.0], [-4.858, 8.415, 0.0], [-1.157, -1.051, 44.191]], "species": ["Au", "Au", "Au", "Au", "Au", "Au", "In", "In", "In", "In", "Au", "Au", "Au", "Au", "Au", "Au", "Zn", "Zn", "Zn", "Zn", "Zn", "O", "O", "O", "Zn", "O", "O", "O", "Zn", "Zn", "Zn", "Zn", "Zn", "Zn", "O", "O", "O", "O", "O", "O", "Zn", "Zn", "Zn", "Zn", "Zn", "Zn", "O", "O", "O", "O", "O", "O", "Zn", "Zn", "Zn", "Zn", "Zn", "Zn", "O", "O", "O", "O", "O", "O", "Zn", "Zn", "Zn", "Zn", "Zn", "Zn", "O", "O", "O", "O", "O", "O", "Zn", "Zn", "Zn", "Zn", "Zn", "Zn", "O", "O", "O", "O", "O", "O", "Zn", "Zn", "Zn", "Zn", "Zn", "Zn", "O", "O", "O", "O", "O", "O", "Zn", "Zn", "Zn", "Zn", "Zn", "Zn", "O", "O", "O", "O", "O", "O", "Zn", "Zn", "Zn", "Zn", "Zn", "Zn", "O", "O", "O", "O", "O", "O", "In", "In", "In", "Au", "Au", "Au", "Au", "Au", "Au", "Au", "Au", "Au", "Au", "In", "Au", "Au", "In", "In", "In", "Au", "Au", "Au", "Au", "Au", "Au", "In", "In", "Au", "Au", "Au", "Au", "Au", "Au", "In", "In", "Au", "Au", "Au", "Au", "Au", "Au"], "cartesian_positions_angstrom": [[-2.33, 6.809, -16.23], [0.088, 2.607, -16.194], [0.102, 8.209, -16.193], [0.098, 5.392, -15.942], [2.515, 4.011, -16.203], [-2.328, 9.609, -15.979], [-4.764, 8.212, -16.112], [-2.33, 3.992, -16.287], [-0.928, 7.044, -13.705], [1.552, 2.887, -13.712], [1.468, 8.427, -13.377], [-0.947, 9.888, -13.086], [-3.304, 8.409, -13.096], [1.546, 5.603, -13.09], [-0.925, 4.291, -13.079], [-0.809, 1.49, -13.141], [3.221, 5.631, -10.878], [4.842, 2.821, -10.882], [-1.639, 8.483, -10.846], [0.029, 5.596, -10.849], [-3.233, 5.627, -10.788], [-1.587, 6.589, -10.21], [0.0, 9.368, -10.125], [1.617, 6.566, -10.111], [1.616, 2.82, -10.485], [3.25, 3.771, -10.094], [-3.265, 9.347, -10.078], [-0.028, 3.749, -10.081], [-1.608, 6.566, -8.209], [0.0, 9.361, -8.154], [1.618, 6.559, -8.143], [3.262, 3.767, -8.109], [-3.243, 9.33, -8.094], [-0.03, 3.766, -8.097], [1.616, 2.816, -7.531], [-3.22, 5.636, -7.539], [-0.01, 5.639, -7.514], [-1.608, 8.414, -7.515], [3.225, 5.625, -7.483], [-0.007, 11.217, -7.485], [-3.231, 5.622, -5.556], [-1.612, 8.414, -5.535], [-1.624, 2.816, -5.508], [-0.003, 5.626, -5.533], [0.001, -0.0, -5.509], [1.62, 2.812, -5.54], [0.006, 9.347, -4.908], [1.626, 0.943, -4.913], [1.615, 6.562, -4.909], [-1.622, 6.55, -4.905], [3.237, 3.745, -4.906], [0.006, 3.752, -4.912], [0.0, 9.35, -2.929], [1.619, 0.935, -2.929], [1.619, 6.545, -2.929], [-1.619, 6.545, -2.929], [3.239, 3.74, -2.929], [0.0, 3.74, -2.929], [-3.239, 5.61, -2.296], [-1.619, 8.415, -2.296], [-1.619, 2.805, -2.296], [0.0, 5.61, -2.296], [0.0, 0.0, -2.296], [1.619, 2.805, -2.296], [-3.239, 5.61, -0.316], [-1.619, 8.415, -0.316], [-1.619, 2.805, -0.316], [0.0, 5.61, -0.316], [0.0, 0.0, -0.316], [1.619, 2.805, -0.316], [0.0, 9.35, 0.316], [1.619, 0.935, 0.316], [1.619, 6.545, 0.316], [-1.619, 6.545, 0.316], [3.239, 3.74, 0.316], [0.0, 3.74, 0.316], [0.0, 9.35, 2.296], [1.619, 0.935, 2.296], [1.619, 6.545, 2.296], [-1.619, 6.545, 2.296], [3.239, 3.74, 2.296], [0.0, 3.74, 2.296], [-3.239, 5.61, 2.929], [-1.619, 8.415, 2.929], [-1.619, 2.805, 2.929], [0.0, 5.61, 2.929], [0.0, 0.0, 2.929], [1.619, 2.805, 2.929], [-3.264, 5.629, 4.926], [-1.602, 8.421, 4.923], [-1.624, 2.803, 4.908], [-0.012, 5.636, 4.912], [-0.001, -0.034, 4.926], [1.635, 2.787, 4.912], [-0.011, 9.34, 5.633], [1.618, 0.915, 5.528], [1.62, 6.556, 5.521], [-1.638, 6.553, 5.547], [3.248, 3.738, 5.521], [0.011, 3.75, 5.464], [0.048, 3.777, 7.422], [-3.253, 9.277, 7.509], [1.636, 6.58, 7.504], [3.277, 3.745, 7.508], [-1.692, 6.567, 7.535], [-0.044, 9.317, 7.688], [1.63, 2.778, 8.025], [-1.565, 2.844, 8.041], [-0.016, 5.64, 8.052], [4.844, 2.811, 8.204], [1.618, 8.39, 8.235], [-1.687, 8.384, 8.28], [1.667, 2.685, 9.954], [-1.386, 2.947, 9.981], [-0.06, 5.709, 9.987], [-0.079, 11.172, 10.246], [1.539, 8.356, 10.287], [-1.708, 8.396, 10.356], [-0.063, 9.315, 10.644], [3.157, 3.868, 10.582], [1.696, 6.391, 10.67], [0.206, 3.851, 10.701], [1.493, 0.987, 10.92], [-1.632, 6.453, 10.893], [1.787, 4.705, 12.057], [0.98, 1.447, 13.073], [-1.547, 6.123, 13.08], [1.057, 7.381, 13.649], [3.232, 3.007, 13.745], [-1.401, 2.994, 14.01], [-3.929, 7.278, 14.133], [-1.441, 8.644, 14.171], [0.619, 4.777, 14.47], [-0.13, 0.358, 16.363], [-0.12, 3.133, 16.688], [2.308, 1.764, 16.386], [-2.567, 4.539, 16.504], [-0.134, 8.792, 17.075], [-2.552, 7.353, 16.74], [-0.127, 5.984, 16.89], [2.328, 4.522, 17.088], [0.683, 1.374, 19.045], [-1.83, 5.578, 19.228], [3.094, 2.802, 19.79], [0.618, 6.968, 19.793], [0.653, 4.169, 19.636], [-1.797, 8.43, 19.654], [-1.771, 2.789, 19.683], [-4.221, 7.013, 19.685], [1.41, 5.709, 22.714], [-1.026, 9.916, 22.79], [-1.033, 1.509, 22.34], [-3.467, 5.721, 22.333], [1.398, 2.916, 22.334], [-1.036, 7.133, 22.329], [-1.036, 4.34, 22.132], [-3.472, 8.541, 22.188], [0.62, 1.479, 24.846], [-1.82, 5.695, 24.835], [3.05, 2.882, 25.429], [0.613, 7.09, 25.352], [0.607, 4.277, 25.287], [-1.827, 8.488, 25.369], [-1.797, 2.889, 25.297], [-4.232, 7.101, 25.368]]}}], "notes_on_the_results": {"notes": ["the search could add or remove atoms at the chemical potentials given, as if from a reservoir, and the interface energy includes what that gained; had the two crystals been their only source, with pure elements left over, the same cells would give 0.59 J/m², or less if those elements reacted in turn"]}, "run_times": ["structure search with the learned potential PET-MAD, 2 runs (153 to 165 atoms): 589 to 628 s each on 16 vCPUs (AMD EPYC, Intel Xeon).", "r²SCAN relaxation in our DFT code, 2 runs (153 to 165 atoms): 260 to 313 s each on 16 vCPUs (AMD EPYC, Intel Xeon).", "r²SCAN single point in our DFT code (153 atoms): 1,204 s on 16 vCPUs (AMD EPYC).", "r²SCAN single point in our DFT code (165 atoms): 229 s on 60 vCPUs (Intel Xeon)."]}